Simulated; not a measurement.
{"formula": "BaBi2F12", "space_group": "P-1", "property": "Seebeck coefficient against doping and temperature", "of": {"carriers": "electrons"}, "method": {"name": "Boltzmann equation at a constant relaxation time, on r²SCAN's bands with spin–orbit coupling and without rVV10", "program": "The DFT code and BoltzTraP2 26.3.1", "known_error": "In our only tests with gaps over 1 eV in r²SCAN, on three oxides and TiCoSb, whose gaps reach 2.2 eV, it fell short of all 14 measured coefficients, typically by a third."}, "notes": ["BoltzTraP2 interpolated the bands from 160 k-points that symmetry leaves distinct, and misses further points near the edges by about 2 meV.", "Each mass is that of one parabolic band with as many electrons and the same conductivity or Seebeck coefficient.", "The values without an axis are for grains of all orientations side by side. In so low a symmetry the axes are the conductivity's principal ones, which are found anew at each doping and temperature.", "While one sign of carrier conducts, the coefficient depends on how the relaxation time changes with energy, and not on its length. The second set of values has scattering in proportion to the density of states, which in doped crystals missed measurements by more, nearly always falling short, and sometimes had the wrong sign.", "The highest power factor is sought among the dopings of 10¹⁷ to 10²¹ per cm³ that give the coefficient the carriers' own sign, and leave the Fermi level within 0.5 eV of the gap.", "Doping only moves the Fermi level in the static crystal's bands, which is crude at 10²¹ per cm³. Phonon drag and polarons are left out, and whether the crystal can be so doped or so heated isn't calculated.", "The remaining notes are on the crystal's structure and ground state.", "The gap of a halide in r²SCAN+rVV10 is typically 25 to 35% too narrow, by our tests."], "caution": "The crystal's structure or ground state is in some doubt; see the notes after the results.", "structure": {"cell": {"a": 4.957, "b": 4.97, "c": 9.002, "alpha": 102.12, "beta": 91.42, "gamma": 97.22}, "sites": [["Ba", "1a", 0, 0, 0], ["Bi", "2i", 0.4047, 0.3083, 0.7122], ["F", "2i", 0.1116, 0.4605, 0.8519], ["F", "2i", 0.1667, 0.9466, 0.7056], ["F", "2i", 0.2351, 0.406, 0.5352], ["F", "2i", 0.2933, 0.8642, 0.3908], ["F", "2i", 0.3693, 0.3193, 0.2177], ["F", "2i", 0.4555, 0.7808, 0.0888]], "relaxed_in": "r²SCAN+rVV10", "starting_structure": "a guess, made by putting other elements into another crystal's structure, and relaxing or resizing it with learned potentials"}, "values": {"net_doping_per_cm3": [1e+18, 1e+19, 1e+20, 1e+21], "seebeck_coefficient_microvolt_per_K": {"300 K": [-488, -293, -121, -25], "600 K": [-580, -383, -194, -50], "900 K": [-632, -434, -241, -75]}, "seebeck_coefficient_with_scattering_by_density_of_states_microvolt_per_K": {"300 K": [-433, -240, -79, 8], "600 K": [-522, -325, -139, 2], "900 K": [-572, -374, -182, -15]}, "seebeck_coefficient_by_axis_microvolt_per_K": {"best conducting": {"300 K": [-488, -293, -120, -30], "600 K": [-578, -380, -191, -59], "900 K": [-627, -429, -236, -83]}, "second": {"300 K": [-488, -293, -121, -24], "600 K": [-582, -384, -196, -60], "900 K": [-635, -437, -243, -86]}, "third": {"300 K": [-488, -293, -121, -20], "600 K": [-581, -384, -196, -27], "900 K": [-635, -438, -244, -52]}}, "conductivity_over_relaxation_time_1e18_per_ohm_m_s": {"300 K": [0.028, 0.27, 2.6, 17], "600 K": [0.024, 0.24, 2.3, 15], "900 K": [0.021, 0.21, 2.0, 13]}, "conductivity_over_relaxation_time_by_axis_1e18_per_ohm_m_s": {"best conducting": {"300 K": [0.03, 0.29, 2.8, 17], "600 K": [0.026, 0.26, 2.5, 16], "900 K": [0.022, 0.22, 2.1, 14]}, "second": {"300 K": [0.027, 0.27, 2.5, 17], "600 K": [0.024, 0.24, 2.3, 16], "900 K": [0.021, 0.2, 2.0, 14]}, "third": {"300 K": [0.026, 0.26, 2.4, 16], "600 K": [0.023, 0.23, 2.2, 14], "900 K": [0.02, 0.2, 1.9, 12]}}, "fermi_level_above_the_conduction_band_bottom_eV": {"300 K": [-0.08, -0.02, 0.07, 0.3], "600 K": [-0.22, -0.1, 0.04, 0.28], "900 K": [-0.39, -0.21, -0.02, 0.25]}, "conductivity_mass_in_electron_masses": {"300 K": [1.0, 1.0, 1.1, 1.7], "600 K": [1.2, 1.2, 1.2, 1.9], "900 K": [1.4, 1.4, 1.4, 2.2]}, "seebeck_mass_in_electron_masses": {"300 K": [0.96, 0.96, 0.98, 0.83], "600 K": [0.98, 0.98, 0.98, 0.84], "900 K": [0.98, 0.98, 0.97, 0.86]}, "highest_power_factor_over_relaxation_time_1e10_W_per_m_K2_s": {"300 K": 3.8, "600 K": 9.2, "900 K": 13}, "doping_at_that_power_factor_per_cm3": {"300 K": 8e+19, "600 K": 2e+20, "900 K": 3e+20}, "seebeck_coefficient_at_that_power_factor_microvolt_per_K": {"300 K": -138, "600 K": -152, "900 K": -169}, "gap_of_these_bands_eV": 3.48}, "ground_state": {"method": "r²SCAN+rVV10", "program": "dft", "energy_above_hull_meV_per_atom": 0, "magnetic_order": "none"}, "notes_on_the_results": {"notes": ["The bands have a gap of 3.48 eV, against a gap of 3.44 eV without spin–orbit coupling.", "Within 0.3 eV of their bottom, the conduction bands have minima at Γ (one valley).", "The remaining notes are on the crystal's structure and ground state.", "Learned potentials relaxed some other structures of this formula and put them higher, and DFT didn't calculate them, so one may still be lower."]}, "run_times": {"this_property": ["r²SCAN single point (15 atoms, 48 k-points): 10 s on 4 vCPUs (AMD EPYC).", "r²SCAN single point (15 atoms, 192 k-points): 14 s on 16 vCPUs (AMD EPYC).", "r²SCAN single point with band energies, 2 runs (15 atoms, 48 k-points): 8 s (bands at 51 k-points) and 16 s (bands at 185 k-points) on 16 vCPUs (AMD EPYC).", "r²SCAN+SOC single point with band energies, 2 runs (15 atoms, 48 k-points, bands at 98 k-points): 37 to 39 s each on 16 vCPUs.", "BoltzTraP2, band interpolation and Boltzmann transport (15 atoms, 23 bands, 160 irreducible k-points): 7 s on 4 vCPUs (Intel Xeon).", "BoltzTraP2, band interpolation and search for valleys (15 atoms, 23 bands, 160 irreducible k-points): 3 s on 4 vCPUs (Intel Xeon).", "Together these used 32 vCPU-minutes."]}}